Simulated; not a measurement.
{"formula": "BaSeF6", "space_group": "R-3m", "property": "electric field gradients and quadrupole couplings", "method": {"name": "r²SCAN", "program": "dft", "known_error": "In our tests on 74 crystals, 83 quadrupole couplings of various elements lay typically 10% from the measured ones, and within 25% four times in five, though small ones can be far off."}, "notes": ["The gradients are for atoms at rest. Vzz is the tensor's principal value of largest size. A coupling is the size of eQVzz/h, for the isotope's tabulated quadrupole moment Q (Stone, IAEA, INDC(NDS)-0833, 2021).", "The remaining notes are on the crystal's structure and ground state.", "The gap of a halide in r²SCAN is typically 25 to 35% too narrow, by our tests."], "structure": {"cell": {"a": 5.311, "c": 15.208}, "sites": [["Ba", "3a", 0, 0, 0], ["Se", "3b", 0, 0, 0.5], ["F", "18h", 0.1667, 0.8333, 0.4225]], "relaxed_in": "r²SCAN", "starting_structure": "a calculated one from the Alexandria database"}, "values": {"sites": {"Ba": {"Vzz_1e21_V_per_m2": 10.5, "asymmetry": 0.0, "Vzz_axis": "along c", "isotope": "137Ba", "quadrupole_coupling_size_MHz": 59.9, "highest_NQR_line_MHz": 30.0}, "Se": {"Vzz_1e21_V_per_m2": -0.38, "asymmetry": 0.0}, "F": {"Vzz_1e21_V_per_m2": 11.6, "asymmetry": 0.35}}}, "ground_state": {"method": "r²SCAN", "program": "dft", "energy_above_hull_meV_per_atom": 139, "magnetic_order": "none"}, "notes_on_the_results": {"notes": ["The remaining notes are on the crystal's structure and ground state.", "Another structure of this formula, one from Alexandria in space group R-3m too but with its atoms arranged differently, lies 95 meV per atom below the crystal."]}, "run_times": {"this_property": ["r²SCAN single point with electric field gradients (8 atoms, 7×7×7 k-mesh): 7 s on 4 vCPUs (AMD EPYC)."]}}